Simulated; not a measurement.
{"formula": "Ca3BiP", "space_group": "Pnma", "property": "Bader charges", "method": {"name": "r²SCAN+rVV10, with Bader's analysis of the density", "program": "our DFT code", "known_error": "In our tests on over 100 crystals, our DFT code's and VASP's mean charges of an element differed by 0.01 e in the median, and by about 0.3 e at most, in perchlorates, where our DFT code's match a calculation with all the electrons."}, "notes": ["A Bader charge is not an oxidation state: in a salt it's usually smaller, and in an alloy it also counts how the atoms share the space.", "Our own script averages the atoms' charges, and gives any maximum of the density on a bond between two like atoms of a non-metal or metalloid to those atoms.", "The values leave out spin–orbit coupling.", "The remaining notes are on the crystal's structure and ground state.", "Without spin–orbit coupling, the gap in r²SCAN+rVV10 of a compound of Pb, Bi or Po can be far wider than the real one, as it is in PbTe and Bi₂Te₃.", "With spin–orbit coupling a gap in r²SCAN+rVV10 is usually too narrow, so it needn't be nearer the real one than the gap without."], "values": {"mean_charges_e": {"Ca": 1.41, "Bi": -2.07, "P": -2.16}, "mean_basin_volumes_Å3": {"Ca": 16.2, "Bi": 64.6, "P": 41.7}}, "structure": {"cell": {"a": 7.785, "b": 10.643, "c": 7.479}, "sites": [["Ca", "4c", 0.0385, 0.25, 0.0992], ["Ca", "8d", 0.1986, 0.0506, 0.6961], ["Bi", "4c", 0.4391, 0.25, 0.9842], ["P", "4a", 0, 0, 0]], "relaxed_in": "r²SCAN+rVV10", "starting_structure": "a calculated one from the Open Quantum Materials Database"}, "ground_state": {"method": "r²SCAN+rVV10", "program": "our DFT code", "energy_above_hull_meV_per_atom": 0, "magnetic_order": "none"}, "run_times": {"this_property": ["Our DFT code, r²SCAN+rVV10 single point with Bader charges (20 atoms, 72 k-points): 16 s on 16 vCPUs (AMD EPYC)."]}}